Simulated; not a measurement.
{"formula": "BaMgSb2", "space_group": "P4/nmm", "property": "optical response and colour of a metal", "method": {"name": "r²SCAN+rVV10", "program": "dft", "known_error": "In our tests on 21 metals, its reflectance near 633 nm missed the measured one by 4 percentage points in the median, but by 19 to 28 in copper, TiN and AuAl₂, and in an earlier test by 38 in VN."}, "notes": ["The spectrum is that of independent particles, without local fields or spin–orbit coupling. The free electrons' damping isn't calculated, but taken as 0.1 eV. The transitions between bands are smeared by 0.1 eV, and their lifetimes, which would smooth peaks and dips, are left out.", "A reflectance is a flat surface's at normal incidence, and the colour is that of its mirror reflection in daylight. They and ε are means over polarisations. The film is free-standing and has that mean ε, and the sunlight is AM1.5G. The sphere is far smaller than the wavelength, and a value for a range is a mean over photon energy. The dip is the lowest clear local minimum from 390 to 750 nm, and its place is only rough.", "The lowest plasmon is taken as the first energy at which ε₁ rises through zero with an ε₂ under 2, or under 5 if that zero is sharp. The strongest peak of energy loss can lie far higher."], "caution": "The crystal's structure or ground state is in some doubt; see the notes after the results.", "structure": {"origin_choice": 2, "cell": {"a": 4.537, "c": 12.456}, "sites": [["Ba", "2c", 0.25, 0.25, 0.2772], ["Mg", "2a", 0.75, 0.25, 0], ["Sb", "2b", 0.75, 0.25, 0.5], ["Sb", "2c", 0.25, 0.25, 0.8592]], "relaxed_in": "r²SCAN+rVV10", "starting_structure": "a calculated one from the Alexandria database"}, "values": {"unscreened_plasma_energy_of_free_electrons_eV": 4.14, "least_unscreened_plasma_energy_over_polarisations_eV": 0.12, "polarisation_of_plasmon_and_onset": "across c", "lowest_plasmon_eV": 1.72, "interband_onset_eV": 0.39, "width_of_clear_window_above_plasmon_eV": 0.0, "reflectance_percent": {"450 nm": 34, "550 nm": 25, "633 nm": 19, "650 nm": 19}, "permittivity_at_633_nm": {"ε1": 5.7, "ε2": 2.6}, "dip_in_reflectance": {"wavelength_nm": 650, "reflectance_percent": 19}, "interband_ε2": {"0.5 eV": 6.2, "0.75 eV": 7.7, "1 eV": 2.3, "1.25 eV": 2.0, "1.5 eV": 1.7, "2 eV": 2.4, "3 eV": 10, "5 eV": 8.2}, "colour_CIELAB": {"L*": 56, "a*": -1, "b*": -14, "C*": 14}, "sunlight_absorbed_by_an_opaque_piece_percent": 56, "daylight_through_a_10_nm_film_percent": 64, "width_of_hyperbolic_range_eV": 1.29, "absorption_of_a_small_sphere_in_water_um2_per_um3": {"400 to 700 nm": 8.7, "700 to 1350 nm": 16}, "mean_interband_ε2_from_800_to_2500_nm": 4.7}, "ground_state": {"method": "r²SCAN+rVV10", "program": "dft", "energy_above_hull_meV_per_atom": 5, "magnetic_order": "none"}, "notes_on_the_results": {"notes": ["The free electrons' plasma energy is 4.14 eV (5.1 across c and 0.1 along c). The plasmon is given for light polarised across c, where the crystal conducts best. With the transitions between bands, the lowest plasmon lies at 1.72 eV, where that polarisation's ε₁ rises through zero and ε₂, with the free electrons' part, is 2.2. With such a loss a zero counts only if its width is under a fifth of its energy, and this one's width is 0.31 eV. By axis, the lowest plasmons are: 1.72 eV across c and none under 8 eV (a zero at 4.12 eV is too damped) along c.", "Up to 8 eV, the mean ε₂ of the transitions between bands has local peaks of 14 at 0.6 eV and 17 at 3.8 eV. For light polarised across c, the ε₂ of the transitions between bands first reaches 1 at 0.39 eV. It is over 1 at the plasmon, so no clear window, in which it would stay under 1, opens there.", "At 633 nm, by axis, ε is 2.6 + 2.4i across c and 12 + 3.2i along c. Depending on the polarisation, it reflects 13% across c and 31% along c, a contrast of 19 points by the unrounded values.", "Between 0.5 and 5 eV, a small sphere of it in water absorbs with its most prominent peak at 1.53 eV, where its cross-section for each volume is 51 μm² per μm³ and ε is −3.4 + 2.1i for the polarisation that absorbs most. The sphere's plasmon needs ε₁ near −3.5 and a small ε₂.", "From 0.3 eV, the lowest energy that is looked at, to 1.59 eV the crystal is hyperbolic: ε₁ is negative for one polarisation and positive for another, and in both larger in size than ε₂. The loss matters least at 1.04 eV, where ε is −19 + 5.1i across c and 12 + 0.79i along c. Its upper end is set by the negative ε₁, and just beyond it ε is −2.0 + 2.1i across c.", "The remaining notes are on the crystal's structure and ground state.", "The ground state's bands, in r²SCAN+rVV10, touch or overlap only slightly, and that functional can close a real gap."]}, "run_times": {"this_property": ["r²SCAN+rVV10 single point with independent-particle optics (8 atoms, 128 k-points, 129 bands, k·p interpolation between the k-points): 98 s on 4 vCPUs (Intel Xeon)."]}}